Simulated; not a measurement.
{"formula": "Mg14FeSb", "space_group": "P-6m2", "property": "relaxed structure and formation energy", "method": {"name": "r²SCAN", "program": "dft", "known_error": "On magnetic metals in our tests, it missed measured formation enthalpies by 0.08 eV per atom and volumes by 2% on average. Its competing phases and elements may have used any of our builds. Put on one zero, their energies agreed within 0.13 meV per atom in nine of ten, but about one magnetic run in fifty ended in another state."}, "notes": ["A learned potential took the relaxation's first steps, and DFT finished it. No distortion of lower symmetry was looked for, except any that an order of spins or orbitals brings, so the crystal may be unstable against one.", "The values with spin–orbit coupling rest on a further run, with no atom moved and the spins started along c. All the others leave it out.", "The hull is built from a list of measured and predicted phases of these elements, in the same method. Most of those were relaxed by a learned potential and then loosely by DFT, which in a few left the potential's cell as it was.", "In our tests the cohesive energies of 22 transition metals missed by 0.4 eV per atom on average, and a compound carries its elements' errors in proportion.", "The states at the Fermi level are averaged over about 0.1 eV.", "A label such as Mg1 counts that element's sites, in the structure's order.", "The relaxed crystal is itself among the listed phases, one from the Materials Project.", "r²SCAN puts the magnetic metals Cr, Fe and Co too low in energy beside many of their compounds, so one that has been made can seem unstable, most of all where that element is among its competing phases. In our tests, the formation energies of CoSb, Co₂P, Zr₂Co, HfCo₂, FeGe, FeSi and Cr₃Si lay about 0.1 to 0.2 eV per atom above measured ones, but those of Pt's alloys with Cr or Fe (CrPt₃, FePt, FePt₃ and Fe₃Pt) lay about as far below.", "r²SCAN can give a metal moments that are too large, or that the real one lacks, and can choose the wrong order."], "caution": "Some of these results are doubtful; see the notes after them.", "structure": {"cell": {"a": 6.282, "c": 10.146}, "sites": [["Mg", "2g", 0, 0, 0.2506], ["Mg", "3j", 0.8341, 0.1659, 0], ["Mg", "3k", 0.8333, 0.1667, 0.5], ["Mg", "6n", 0.498, 0.502, 0.2419], ["Fe", "1c", "1/3", "2/3", 0], ["Sb", "1d", "1/3", "2/3", 0.5]], "relaxed_in": "r²SCAN", "before_relaxation": {"source": "a calculated one from the Alexandria database", "space_group": "P-6m2", "cell": {"a": 6.298, "c": 10.125}, "sites": [["Mg", "2g", 0, 0, 0.253], ["Mg", "3j", 0.8354, 0.1646, 0], ["Mg", "3k", 0.832, 0.168, 0.5], ["Mg", "6n", 0.4965, 0.5035, 0.2388], ["Fe", "1c", "1/3", "2/3", 0], ["Sb", "1d", "1/3", "2/3", 0.5]]}}, "values": {"formation_energy_eV_per_atom": 0.036, "energy_above_hull_meV_per_atom": 117, "cohesive_energy_eV_per_atom": 1.91, "band_gap_eV": 0.0, "states_at_fermi_level_per_eV_per_atom": 0.41, "unenhanced_sommerfeld_coefficient_mJ_per_K2_per_mol_of_atoms": 0.97, "density_g_per_cm3": 2.48, "volume_Å3_per_atom": 21.67, "magnetic_order": "ferromagnetic", "kind_of_order_is_decided_in_this_method": false, "net_moment_μB_per_formula_unit": 2.93, "formation_energy_with_spin_orbit_eV_per_atom": 0.036, "band_gap_with_spin_orbit_eV": 0.0, "states_at_fermi_level_with_spin_orbit_per_eV_per_atom": 0.4, "dimensions_of_bonding": 3, "is_polar": false, "nearest_neighbours_Å": {"Mg–Fe": 3.04, "Mg–Mg": 3.06, "Mg–Sb": 3.14}, "neighbours": {"Mg1": "12 Mg (3 at 3.11, 3 at 3.12 and 6 at 3.14 Å) [anticuboctahedron]", "Mg2": "10 Mg at 3.06 to 3.16 Å and 2 Fe at 3.14 Å [anticuboctahedron]", "Mg3": "10 Mg (2 at 3.11, 4 at 3.14 and 4 at 3.19 Å) and 2 Sb at 3.14 Å [anticuboctahedron]", "Mg4": "1 Fe at 3.04 Å, 10 Mg at 3.06 to 3.19 Å and 1 Sb at 3.17 Å [anticuboctahedron]", "Fe": "12 Mg (6 at 3.04 and 6 at 3.14 Å) [anticuboctahedron]", "Sb": "12 Mg (6 at 3.14 and 6 at 3.17 Å) [anticuboctahedron]"}, "lowest_mixture_of_other_formulas": [{"formula": "Mg", "share_of_atoms": 0.781}, {"formula": "Mg3Sb2", "space_group": "Ia-3", "share_of_atoms": 0.156, "formation_energy_eV_per_atom": -0.517, "structure_is_from": "the Materials Project"}, {"formula": "Fe", "share_of_atoms": 0.062}], "energy_above_that_mixture_meV_per_atom": 117}, "notes_on_the_results": {"notes": ["The formation energy is relative to hcp Mg, ferromagnetic bcc Fe and rhombohedral Sb.", "The Mg₃Sb₂ in the mixture lies 21 meV per atom below its usual form, which is in space group P-3m1 (COD 1539534).", "Another structure of this formula, one from the Materials Project in space group Amm2, lies 8 meV per atom above the crystal.", "The magnetic order is undecided, since an order that lay near or below parallel spins in rougher runs has no final run on this structure.", "A distortion to a lower symmetry strains the crystal by up to 0.4% and shifts atoms by up to 0.02 Å, which is averaged out in the structure that is given."]}, "run_times": {"relaxation_and_ground_state": ["The learned potential PET-OMat, first guess at the structure, which DFT may not use (16 atoms): 10 s on 4 vCPUs (AMD EPYC).", "r²SCAN single point, 2 runs (16 atoms, spin-polarised): 59 s (48 k-points) and 2.2 min (144 k-points, light settings) on 4 vCPUs (Intel Xeon).", "r²SCAN single point, 2 runs (spin-polarised): 50 s (32 atoms, 72 k-points, light settings) and 1.9 min (16 atoms, 847 k-points) on 16 vCPUs (Intel Xeon).", "r²SCAN single point, 2 runs (32 atoms, 320 k-points, spin-polarised): 9.0 to 13 min each on 32 vCPUs (Intel Xeon).", "r²SCAN relaxation (16 atoms, 144 k-points, spin-polarised, 5 steps): 2.3 min on 16 vCPUs (Intel Xeon).", "r²SCAN relaxation (32 atoms, 60 k-points, spin-polarised, 4 steps): 9.3 min on 32 vCPUs (Intel Xeon).", "r²SCAN single point (16 atoms, 144 k-points, light settings): 23 s on 4 vCPUs (Intel Xeon).", "r²SCAN single point, 6 runs (spin-polarised): from 30 s (32 atoms, 72 k-points, light settings) to 3.3 min (32 atoms, 320 k-points) on 16 vCPUs, summing to 7.7 min.", "r²SCAN relaxation (32 atoms, 60 k-points, spin-polarised, 4 steps): 69 s on 16 vCPUs (Intel Xeon).", "r²SCAN single point with band energies (16 atoms, 648 k-points, bands at 134 k-points, spin-polarised): 72 s on 16 vCPUs (AMD EPYC).", "r²SCAN single point with density of states (16 atoms, 75 k-points, 600-point k-mesh for the density of states, spin-polarised): 17 s on 16 vCPUs (AMD EPYC).", "r²SCAN+SOC single point with density of states (16 atoms, 75 k-points, 600-point k-mesh for the density of states): 2.5 min on 16 vCPUs (Intel Xeon).", "Together these used 22 vCPU-hours."]}}